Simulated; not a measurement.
{"formula": "C15H19AgBrN3O", "space_group": "P-1", "property": "band gap", "method": {"name": "HSE06, without phonons or spin–orbit coupling, but for the values that name the coupling", "program": "dft", "known_error": ""}, "notes": ["Coordinates of k are in the reciprocal axes of the conventional cell."], "structure": {"cell": {"a": 5.325, "b": 11.153, "c": 13.295, "alpha": 77.53, "beta": 88.83, "gamma": 86.91}, "sites": [["Ag", "2i", 0.1816, 0.3721, 0.4468], ["C", "2i", 0.0851, 0.7808, 0.8937], ["C", "2i", 0.1156, 0.6537, 0.9269], ["C", "2i", 0.2367, 0.8976, 0.1409], ["C", "2i", 0.2541, 0.8439, 0.8234], ["C", "2i", 0.2893, 0.9259, 0.5636], ["C", "2i", 0.2862, 0.665, 0.1914], ["C", "2i", 0.3187, 0.5903, 0.8914], ["C", "2i", 0.3275, 0.7528, 0.3768], ["C", "2i", 0.36, 0.2112, 0.8931], ["C", "2i", 0.3845, 0.1547, 0.3015], ["C", "2i", 0.4176, 0.7856, 0.1814], ["C", "2i", 0.4542, 0.7801, 0.7854], ["C", "2i", 0.4575, 0.2297, 0.4629], ["C", "2i", 0.4874, 0.6534, 0.8207], ["C", "2i", 0.4988, 0.8035, 0.286], ["O", "2i", 0.3188, 0.1399, 0.7028], ["N", "2i", 0.2082, 0.9011, 0.4789], ["N", "2i", 0.366, 0.8049, 0.4648], ["N", "2i", 0.4913, 0.8497, 0.6004], ["H", "2i", -0.0194, 0.605, 0.9805], ["H", "2i", 0.0724, 0.1698, 0.078], ["H", "2i", 0.0731, 0.9006, 0.1913], ["H", "2i", 0.1147, 0.6607, 0.2379], ["H", "2i", 0.1295, 0.7695, 0.3559], ["H", "2i", 0.1708, 0.8917, 0.0649], ["H", "2i", 0.2114, 0.999, 0.5982], ["H", "2i", 0.2023, 0.2034, 0.3049], ["H", "2i", 0.2195, 0.285, 0.8644], ["H", "2i", 0.2294, 0.9428, 0.7964], ["H", "2i", 0.2366, 0.6538, 0.1148], ["H", "2i", 0.27, 0.1237, 0.9053], ["H", "2i", 0.3356, 0.9827, 0.1326], ["H", "2i", 0.345, 0.4914, 0.9173], ["H", "2i", 0.3549, 0.0603, 0.2962], ["H", "2i", 0.3646, 0.6531, 0.3985], ["H", "2i", 0.3568, 0.3958, 0.2091], ["H", "2i", 0.4125, 0.5875, 0.2266], ["H", "2i", 0.4288, 0.2232, 0.9671], ["Br", "2i", 0.2019, 0.4952, 0.622]], "relaxed_in": "r²SCAN+rVV10", "starting_structure": "a measured one from the Crystallography Open Database"}, "values": {"band_gap_eV": 3.8, "gap_type": "direct", "valence_top_at": "zone-boundary point k = (0, 0, 0.5)", "conduction_bottom_at": "zone-boundary point k = (0, 0, 0.5)", "least_direct_gap_eV": 3.8, "band_gap_with_spin_orbit_eV": 3.78}, "ground_state": {"method": "r²SCAN+rVV10", "program": "dft", "energy_above_hull_meV_per_atom": 200, "band_gap_eV": 2.78, "magnetic_order": "none"}, "notes_on_the_results": {"notes": ["The gap with spin–orbit coupling is HSE06's, less the 0.02 eV that the coupling takes from the gap in r²SCAN on this structure."]}, "run_times": {"this_property": ["HSE06 single point with band energies (80 atoms, 12 k-points, bands at 5 k-points): 61 s on 32 vCPUs (Intel Xeon).", "r²SCAN single point, 2 runs (80 atoms): 41 s (60 k-points) and 44 s (16 k-points) on 16 vCPUs (Intel Xeon).", "r²SCAN single point with band energies, 3 runs (80 atoms, 16 k-points): from 23 s (bands at 61 k-points) to 37 s (bands at 36 k-points) on 16 vCPUs, summing to 96 s.", "r²SCAN+SOC single point with band energies (80 atoms, 16 k-points, with a search for the band edges over many further k-points): 87 s on 16 vCPUs (Intel Xeon).", "Together these used 1.7 vCPU-hours.", "Of these, the runs added for a study of the band edges with spin–orbit coupling (methods run: r²SCAN, r²SCAN+SOC) used 71 vCPU-minutes.", "A calculation may also rest on runs that weren't added for it."]}}